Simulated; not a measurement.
{"formula": "Ca5Pt4Ag", "space_group": "P4/mmm", "property": "optical response and colour of a metal", "method": {"name": "r²SCAN", "program": "dft", "known_error": "In our tests on 21 metals, its reflectance near 633 nm missed the measured one by 4 percentage points in the median, but by 19 to 28 in copper, TiN and AuAl₂, and in an earlier test by 38 in VN."}, "notes": ["The spectrum is that of independent particles, without local fields or spin–orbit coupling. The free electrons' damping isn't calculated, but taken as 0.1 eV. The transitions between bands are smeared by 0.1 eV, and their lifetimes, which would smooth peaks and dips, are left out.", "A reflectance is a flat surface's at normal incidence, and the colour is that of its mirror reflection in daylight. They and ε are means over polarisations. The film is free-standing and has that mean ε, and the sunlight is AM1.5G. The sphere is far smaller than the wavelength, and a value for a range is a mean over photon energy.", "The lowest plasmon is taken as the first energy at which ε₁ rises through zero with an ε₂ under 2, or under 5 if that zero is sharp. The strongest peak of energy loss can lie far higher. Over 8 eV ε₁ often grazes zero, so the plasmon can be many eV wide, and another zero could have counted. Its energy hasn't been tested against measurement."], "values": {"unscreened_plasma_energy_of_free_electrons_eV": 4.45, "least_unscreened_plasma_energy_over_polarisations_eV": 3.88, "polarisation_of_plasmon_and_onset": "across c", "lowest_plasmon_eV": 10.4, "interband_onset_eV": null, "reflectance_percent": {"450 nm": 61, "550 nm": 72, "633 nm": 75, "650 nm": 75}, "permittivity_at_633_nm": {"ε1": -16, "ε2": 14}, "interband_ε2": {"0.5 eV": 16, "0.75 eV": 30, "1 eV": 40, "1.25 eV": 57, "1.5 eV": 39, "2 eV": 13, "3 eV": 4.4, "5 eV": 4.0}, "plasmonic_quality_−ε1/ε2_at_633_nm": 1.2, "colour_CIELAB": {"L*": 88, "a*": -1, "b*": 8, "C*": 9}, "sunlight_absorbed_by_an_opaque_piece_percent": 32, "daylight_through_a_10_nm_film_percent": 35, "width_of_hyperbolic_range_eV": 0.0, "absorption_of_a_small_sphere_in_water_um2_per_um3": {"400 to 700 nm": 32, "700 to 1350 nm": 3.0}, "mean_interband_ε2_from_800_to_2500_nm": 39}, "structure": {"cell": {"a": 3.503, "c": 17.632}, "sites": [["Ca", "1a", 0, 0, 0], ["Ca", "2g", 0, 0, 0.1926], ["Ca", "2g", 0, 0, 0.3849], ["Pt", "2h", 0.5, 0.5, 0.097], ["Pt", "2h", 0.5, 0.5, 0.2922], ["Ag", "1d", 0.5, 0.5, 0.5]], "relaxed_in": "r²SCAN", "starting_structure": "a calculated one from the Alexandria database"}, "ground_state": {"method": "r²SCAN", "program": "dft", "energy_above_hull_meV_per_atom": 42, "magnetic_order": "none"}, "notes_on_the_results": {"notes": ["The free electrons' plasma energy is 4.45 eV (4.7 across c and 3.9 along c). The plasmon is given for light polarised across c, where the crystal conducts best. That polarisation's ε₁ first rises through zero at 0.70 eV, but with an ε₂ of 28 that is too damped to count as a plasmon. The lowest zero that is sharp, or has little loss, is the plasmon at 10.40 eV.", "Up to 8 eV, the mean ε₂ of the transitions between bands has local peaks of 57 at 1.2 eV and 6.6 at 5.7 eV. For light polarised across c, the ε₂ of the transitions between bands is already over 1 at 0.3 eV, the lowest energy that is looked at, so no onset is given. A clear window, in which it stays under 1 just above the plasmon, is looked for only where the plasmon lies under 5 eV.", "At 633 nm, depending on the polarisation, it reflects 76% across c and 73% along c, a contrast of 3 points.", "Between 0.5 and 5 eV, a small sphere of it in water absorbs with its most prominent peak at 3.14 eV, where its cross-section for each volume is 76 μm² per μm³ and ε is −2.7 + 4.2i. The sphere's plasmon needs ε₁ near −3.5 and a small ε₂.", "From 5.85 eV to 6.13 eV, ε₁ is negative for one polarisation and positive for another, and that is the widest of several such stretches. But to count as hyperbolic it has to be larger in size than ε₂ in both, and no such range is 0.05 eV wide. Within that stretch it comes nearest at 6.00 eV, where ε is 0.33 + 6.0i across c and −0.26 + 5.7i along c."]}, "run_times": {"this_property": ["r²SCAN single point with independent-particle optics (10 atoms, 288 k-points, 180 bands, k·p interpolation between the k-points): 3.3 min on 4 vCPUs (AMD EPYC)."]}}